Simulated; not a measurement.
{"formula": "Sc3AsSe2", "space_group": "C2/m", "property": "band gap", "method": {"name": "HSE06, without phonons or spin–orbit coupling", "program": "dft", "known_error": "In our tests HSE06 closed several narrow gaps, of up to 0.3 eV, and an optical one of 0.75 eV. A zero can also be false where the real crystal has a lower symmetry."}, "notes": ["The calculation keeps the crystal's symmetry, so it could miss a gap that needs orbitals or charges to order, or atoms to pair."], "structure": {"cell": {"a": 6.689, "b": 11.597, "c": 6.718, "beta": 109.33}, "sites": [["Sc", "4i", 0.2646, 0, 0.762], ["Sc", "8j", 0.249, 0.3286, 0.762], ["As", "4g", 0, 0.333, 0], ["Se", "2a", 0, 0, 0], ["Se", "2d", 0, 0.5, 0.5], ["Se", "4h", 0, 0.1643, 0.5]], "relaxed_in": "r²SCAN", "starting_structure": "a guess, made by putting other elements into another crystal's structure, and relaxing or resizing it with learned potentials"}, "values": {"band_gap_eV": 0.0}, "ground_state": {"method": "r²SCAN", "program": "dft", "energy_above_hull_meV_per_atom": 4, "band_gap_eV": 0.0, "magnetic_order": "none"}, "run_times": {"this_property": ["HSE06 single point with band energies (12 atoms, 4×4×4 k-mesh, bands at 8 k-points): 4.0 min on 16 vCPUs (AMD EPYC)."]}}